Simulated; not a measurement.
{"material": "amorphous Zr₀.₇Si₀.₃O₁.₇₁N₀.₁₉ on 4H-SiC", "family": "amorphous insulators on GaN and silicon carbide", "design": {"channel": "4H-SiC", "host": "Zr", "guest": "Si", "share": 0.3, "nitrogen": 0.1}, "what": "band alignment of amorphous Zr₀.₇Si₀.₃O₁.₇₁N₀.₁₉ on 4H-SiC(0001)", "method": "The line-up is the mean of 10 stacks in r²SCAN, and the insulator's edges are the median of 6 vibrating cells in dielectric-dependent PBE0. All were quenched with the learned potential PET-MAD. The channel's edges are HSE06's, with spin–orbit coupling. The code is our DFT code, but for the channel's lattice and spin–orbit shift and the permittivity, which are VASP's. The interfaces are abrupt, with no interlayer. A stack has a gap if r²SCAN gives it over 0.3 eV at its one k-point. The others are averaged in, and the barriers are unsound if they are the majority. The optical permittivity is from r²SCAN in VASP.", "check_against_measurements": {"summary": "Barriers for holes were compared with 18 photoemission values from three groups, mostly of simple oxides on GaN. A change of insulator within one group's values was 0.63 eV off, against 1.03 eV for predicting no change, but among the metal oxides alone it was hardly better than predicting no change. Barriers for electrons failed the same check (1.6 eV off, no better than no change), and oxynitrides, the interface's own dipole and the other properties are unchecked.", "properties": {"barrier for holes": {"bar": "missed, with an error in a change of 0.63 eV, where 0.5 was allowed and predicting no change gives 1.03", "least_change_taken_as_resolved": "0.65 eV"}}, "failed": {"barrier for electrons": "an error in a change of 1.63 eV, against a bar of 0.50 and 1.60 for predicting no change"}}, "known_limit": "Against 12 measured cases on GaN and SiC, ten of this method's conduction edges were within about 0.8 eV, as often high as low. MgO's was about 3 eV too low, and that of an oxide of Al and Ti 1.5 eV too high. So a change in the barrier for electrons between insulators was no better than predicting none.", "caveats": ["By our own rule, a cell is partly crystallised if its cations' strongest Bragg peak is over half a perfect crystal's. Glassy ones have 0.15 to 0.4 of it, and some lie between.", "The hybrid's gaps of these glasses can miss those of real films by about 2 eV either way. Silica's is 9.9 eV against a measured 8.9 (Afanas'ev and Stesmans, 2000), and MgO's barriers on GaN are 2.3 eV for holes and 0.1 for electrons, against a measured 1.2 and 2.8 (Supardan and colleagues, 2019)."], "percent_of_stacks_with_a_gap": 100.0, "channel_gap_ev": 3.137, "values": {"electron_barrier_ev": 0.722, "hole_barrier_ev": 1.823, "insulator_gap_ev": 5.682, "density_g_cm3": 4.301, "optical_permittivity": 3.84}, "standard_errors_of_sampling": {"electron_barrier_ev": 0.136, "hole_barrier_ev": 0.11, "insulator_gap_ev": 0.09, "density_g_cm3": 0.058, "optical_permittivity": 0.063}, "partly_crystallised_but_counted_with_the_rest": {"stacks": "0 of 10", "cells_of_the_glass": "0 of 6"}, "definitions": "The barrier for holes is the channel's valence edge less the insulator's, and that for electrons is the insulator's conduction edge less the channel's. By our own rule, the glass's valence edge passes over one filled level for every 20 anions, which in oxides usually puts it 0.2 to 0.7 eV under the highest, and with nitrogen can put it further. Its conduction edge passes over up to as many empty levels that are spread over fewer than ten atoms.", "run_times": ["r²SCAN and HSE06 on the channel's crystal in our DFT code (8 atoms): 8 s on 16 vCPUs (Intel Xeon).", "melt, quench and vibrations of the glass with PET-MAD, 6 runs (105 atoms): 953 to 1,936 s each on 4 vCPUs (AMD EPYC, Intel Xeon).", "r²SCAN relaxation of the glass in our DFT code, 6 runs (105 atoms): 197 to 907 s each on 16 vCPUs (AMD EPYC, Intel Xeon).", "levels of the glass in our DFT code, once with HSE06 and twice with dielectric-dependent PBE0, 6 runs (105 atoms): 199 to 550 s each on 16 vCPUs (AMD EPYC, Intel Xeon).", "melt and quench of the insulator on the channel with PET-MAD, 10 runs (278 atoms): 1,479 to 4,851 s each on 16 vCPUs (AMD EPYC).", "r²SCAN relaxation of the stack in our DFT code, 10 runs (374 atoms): 189 to 527 s each on 16 vCPUs (AMD EPYC, Intel Xeon)."]}